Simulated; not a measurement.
{"property": "core-level binding energies and their shifts (XPS)", "surface": "bare W(110)", "species": "BCl3 (boron trichloride), after a reaction on the surface. It is split into BCl (bonded to the surface's W) and 2 × Cl (bonded to the surface's W). Within the adsorbate 2 B–Cl bonds opened.", "structure_from": "r²SCAN+rVV10 in our DFT code relaxed it, after a search with a learned potential. That search was for the whole adsorbate and met this product on the way, so other products may lie lower, and the barrier to it wasn't calculated. In that functional it lies at -4.75 eV from the clean slab and the free adsorbate.", "series": ["Core levels of the products of the adsorption of chlorinating gases on bare W(110), changing the gas", "Core levels of the products of the adsorption of compounds of B on bare W(110), changing the ligands", "Core levels of the products of the adsorption of the compounds MCl3 on bare W(110), changing the central atom M", "Core levels of the products of the adsorption of BCl3 on the close-packed faces of bare metals, changing the metal", "Core levels of the products of the adsorption of BCl3 on the metals, nitrides and oxides that meet in selective deposition, changing the surface"], "slab": "The slab was cut from the bulk crystal, with 4 atomic layers. The lowest 2 are held at the bulk's places. Here its cell has 64 W, B and 3 Cl in all, on 1.13 nm², which makes 0.88 of the added species per nm².", "definition": "A binding energy is the energy that takes one electron out of that atom's core shell, with the other electrons relaxed and the nuclei held, as in the main line of an X-ray photoelectron spectrum (XPS). It counts from the Fermi level. For a shift from a gas, the clean face's work function is added. A shift is this line less the other, so that a positive one is a higher binding energy. Its initial-state part is the change in the depth of the shell's Kohn–Sham level without a hole, and its final-state part is the rest, which is negative where the hole is better screened. Satellites, multiplets and vibrations are left out.", "method": "Plane-wave PAW DFT in VASP 6.6.1, in r²SCAN, RPBE and PBEsol, all on that one structure, with a cutoff of 450 eV, real-space projectors, Gaussian smearing of 0.15 eV, a Γ-centred 3×3 mesh, and the Coulomb kernel cut off across the vacuum. The PAW files are W_sv_GW, B and Cl_GW. Each energy is the difference of two self-consistent total energies, with and without the hole (ΔSCF). The hole is spherical and has no spin, and the rest of the core is frozen. The runs have no spin. The electron goes to the Fermi level. Our own classical correction, for a charge and its mirror image with the calculated dipole, takes out the repulsion of the hole's periodic images. Charges are Bader's, from critic2, and count the hole's own. They're only a rough guide to a shift, since a hole makes its atom's basin swell, and the border between two atoms of one element moves easily. So a species' gain of Bader electrons overstates what the hole draws from the slab, most of all where its atom is bonded to the surface. A bond here is a distance within about 0.4 Å of the sum of two covalent radii.", "scale": "The calculation gives only differences, so each functional is made to match one measured line of each element, which no shift depends on: B 1s at 199.98 eV in BCl3 gas (as given by Beach, 1985); Cl 2p3/2 at 207.39 eV in HCl gas (as given by Beach, 1985); W 4f7/2 at 31.4 eV from the Fermi level in tungsten (as given by the X-Ray Data Booklet).", "known_errors": "Our lab check was on faces of metals, clean and with atoms or small molecules. r²SCAN missed 19 measured shifts of the substrate's own top atoms by 0.07 eV on average, or 20% of their mean size (RPBE by 0.06 eV and PBEsol by 0.06 eV), and by 0.1 at most, and had the right sign in 15 of the 15 of 0.2 eV or more. It missed 34 binding energies by 0.20 eV on average, or 0.05% (RPBE by 0.26 eV and PBEsol by 0.27 eV), and by 0.7 at most. In a change of those from one species or surface to another it missed by 0.29 eV, or 23% of the changes' mean size. That met our own marks. It had no case like this one, with such a species on this sort of substrate, so these values' errors may be larger. On the molecules by which we chose the PAW files, r²SCAN's shifts differed on average from those of all-electron PySCF, whose whole core relaxes, by 0.10 eV for B (3%; 5 molecules; 0.12 eV in the final-state part alone), 0.09 eV for Cl (3%; 7 molecules; 0.03 eV in the final-state part alone) and 0.07 eV for W (1%; 4 molecules; 0.03 eV in the final-state part alone). In tests on Al, Cu or Ru, a line moved by 0.02 eV on average and 0.07 at most with the holes twice as far apart, at the same coverage (6 holes, in PBEsol); by 0.01 eV on average and 0.02 at most with a finer k-mesh (6 holes, in PBEsol); by 0.04 eV on average and 0.14 at most with a cutoff of 600 eV and exact projectors (6 holes, in r²SCAN). At the top of a tall species the holes' distance moved one by 0.11 eV. No thicker slab of a metal was tested. No shift of a surface species from a free molecule was checked against measurements, and such a one also has the error of the face's vacuum level. The lines are for this coverage, and include the field of the species in the other cells. In three PBEsol tests outside metals, a quarter of the coverage moved a line by 0.14 to 0.37 eV, or 14 to 27% of the species' change to the vacuum level. A line also depends on its structure: bonds 0.02 Å shorter moved one molecule's Hf 4f by 0.22 eV.", "substrate": {"about": "Its own lines are of a hole in a supercell of 64 atoms of the bulk crystal, at the slab's calculated lattice. The scales' crystals have lattices of their own, so even a pure metal's line can differ a little from the one that sets its scale.", "binding_energy_eV": {"W 4f7/2": {"r²SCAN": 31.39, "RPBE": 31.39, "PBEsol": 31.39}}, "clean_face's_work_function_eV": {"r²SCAN": 4.92, "RPBE": 4.68, "PBEsol": 4.92}, "work_function_with_the_species_in_r²SCAN_eV": 4.99}, "lines": [{"line": "B 1s", "atom": "B1", "which_is": "B in BCl, bonded to Cl, and to 4 W of the surface", "atoms_like_it_with_itself": 1, "bond_lengths_ang": {"Cl": [1.78], "surface W": [2.2, 2.2, 2.52, 2.54]}, "height_over_the_clean_face's_outermost_heavy_atom_ang": 1.5, "binding_energy_eV": {"r²SCAN": 188.23, "RPBE": 188.67, "PBEsol": 188.72}, "shifts": [{"from": "free BCl3's B bonded to 3 Cl", "eV": {"r²SCAN": -6.84, "RPBE": -6.63, "PBEsol": -6.35}, "initial-state_part_in_r²SCAN_eV": -2.97, "final-state_part_in_r²SCAN_eV": -3.87}], "in_r²SCAN": {"bader_charge_without_and_with_the_hole_e": [0.03, -0.83], "species'_gain_of_bader_electrons_with_the_hole": 1.41, "correction_for_the_hole's_images_already_included_eV": 0.0}}, {"line": "Cl 2p3/2", "atom": "Cl2", "which_is": "Cl, bonded to 3 W of the surface", "atoms_like_it_with_itself": 2, "bond_lengths_ang": {"surface W": [2.46, 2.54, 2.61]}, "height_over_the_clean_face's_outermost_heavy_atom_ang": 1.9, "binding_energy_eV": {"r²SCAN": 199.55, "RPBE": 199.61, "PBEsol": 199.65}, "shifts": [{"from": "free BCl3's Cl bonded to B", "eV": {"r²SCAN": -2.41, "RPBE": -2.49, "PBEsol": -2.3}, "initial-state_part_in_r²SCAN_eV": 1.03, "final-state_part_in_r²SCAN_eV": -3.44}], "in_r²SCAN": {"bader_charge_without_and_with_the_hole_e": [-0.61, -0.11], "species'_gain_of_bader_electrons_with_the_hole": 0.56, "correction_for_the_hole's_images_already_included_eV": 0.0}}, {"line": "Cl 2p3/2", "atom": "Cl3", "which_is": "Cl in BCl, bonded to B", "atoms_like_it_with_itself": 1, "bond_lengths_ang": {"B": [1.78]}, "height_over_the_clean_face's_outermost_heavy_atom_ang": 3.2, "binding_energy_eV": {"r²SCAN": 198.43, "RPBE": 198.51, "PBEsol": 198.51}, "shifts": [{"from": "free BCl3's Cl bonded to B", "eV": {"r²SCAN": -3.53, "RPBE": -3.59, "PBEsol": -3.44}, "initial-state_part_in_r²SCAN_eV": -0.66, "final-state_part_in_r²SCAN_eV": -2.87}], "in_r²SCAN": {"bader_charge_without_and_with_the_hole_e": [-0.72, -0.08], "species'_gain_of_bader_electrons_with_the_hole": 0.82, "correction_for_the_hole's_images_already_included_eV": -0.05}}, {"line": "W 4f7/2", "atom": "W4", "which_is": "surface W bonded to 10 W, and to B and 2 Cl of the species", "atoms_like_it_with_itself": 1, "bond_lengths_ang": {"W": "2.72 to 3.29", "species B": [2.54], "species Cl": [2.61, 2.61]}, "height_over_the_clean_face's_outermost_heavy_atom_ang": 0.2, "binding_energy_eV": {"r²SCAN": 31.5, "RPBE": 31.51, "PBEsol": 31.51}, "shifts": [{"from": "the substrate's own line", "eV": {"r²SCAN": 0.11, "RPBE": 0.11, "PBEsol": 0.12}, "initial-state_part_in_r²SCAN_eV": 0.35, "final-state_part_in_r²SCAN_eV": -0.24}], "in_r²SCAN": {"bader_charge_without_and_with_the_hole_e": [0.43, -0.12], "correction_for_the_hole's_images_already_included_eV": 0.0}}, {"line": "W 4f7/2", "atom": "W5", "which_is": "surface W bonded to 10 W, and to B of the species", "atoms_like_it_with_itself": 3, "bond_lengths_ang": {"W": "2.67 to 3.29", "species B": [2.2]}, "height_over_the_clean_face's_outermost_heavy_atom_ang": 0.0, "binding_energy_eV": {"r²SCAN": 31.03, "RPBE": 31.04, "PBEsol": 31.05}, "shifts": [{"from": "the substrate's own line", "eV": {"r²SCAN": -0.36, "RPBE": -0.35, "PBEsol": -0.34}, "initial-state_part_in_r²SCAN_eV": -0.25, "final-state_part_in_r²SCAN_eV": -0.11}], "in_r²SCAN": {"bader_charge_without_and_with_the_hole_e": [0.13, -0.49], "range_of_the_like_atoms'_initial-state_shifts_from_this_one_eV": [0.0, 0.24], "correction_for_the_hole's_images_already_included_eV": 0.0}}, {"line": "W 4f7/2", "atom": "W6", "which_is": "surface W bonded to 10 W, and to Cl of the species", "atoms_like_it_with_itself": 4, "bond_lengths_ang": {"W": "2.66 to 3.18", "species Cl": [2.46]}, "height_over_the_clean_face's_outermost_heavy_atom_ang": 0.0, "binding_energy_eV": {"r²SCAN": 31.21, "RPBE": 31.23, "PBEsol": 31.24}, "shifts": [{"from": "the substrate's own line", "eV": {"r²SCAN": -0.18, "RPBE": -0.17, "PBEsol": -0.16}, "initial-state_part_in_r²SCAN_eV": -0.02, "final-state_part_in_r²SCAN_eV": -0.16}], "in_r²SCAN": {"bader_charge_without_and_with_the_hole_e": [0.16, -0.41], "range_of_the_like_atoms'_initial-state_shifts_from_this_one_eV": [0.0, 0.09], "correction_for_the_hole's_images_already_included_eV": 0.0}}], "agreement_of_the_functionals": {"shifts_whose_sign_they_agree_on": 6, "shifts_whose_sign_they_disagree_on": 0, "their_mean_span": "0.15 eV, or 7% of the shifts' mean size"}, "clean_face's_top_atoms'_binding_energies_in_r²SCAN_eV": ["W bonded to 10 W, 0.0 Å deep: 31.16", "W bonded to 14 W, 2.2 Å deep: 31.40"], "structure": {"about": "In Å, with z along the outward normal. The atoms with lines are numbered, and the rest of the species and the slab's nearest atoms follow.", "cell_ang": [[10.951, 0.0, 0.0], [-3.65, 10.325, 0.0], [0.0, 0.0, 20.0]], "atoms": ["B1 0.00 0.00 0.00", "Cl2 3.50 -0.40 0.48", "Cl3 -0.05 0.03 1.77", "W4 1.78 -1.26 -1.29", "W5 -0.92 -1.36 -1.47", "W6 2.86 -3.96 -1.44", "Cl 1.54 -3.16 0.48", "W 0.97 1.33 -1.46", "W 4.68 -1.38 -1.44", "W -1.71 1.21 -1.40", "W 0.05 -3.92 -1.43", "W 3.71 1.26 -1.43", "W 3.69 -6.48 -1.47", "W -1.76 -2.65 -3.65", "W 3.70 -2.61 -3.59", "W 5.54 -3.92 -1.47", "W 1.89 -5.21 -3.61", "W -3.61 -1.32 -1.47", "W 0.07 -0.05 -3.62", "W 0.97 -2.63 -3.60", "W 2.81 -0.04 -3.60", "W -2.67 -0.05 -3.63", "W 4.63 -5.20 -3.64", "W -2.66 -3.90 -1.49", "W 0.99 -6.53 -1.48"]}, "run_times": ["the ground state of a slab in VASP, in PBEsol and then RPBE and then r²SCAN (68 atoms): 5,246 s on 16 vCPUs (AMD EPYC).", "a core hole of a slab in VASP, in PBEsol and then RPBE and then r²SCAN, 6 runs (68 atoms): 5,399 to 8,796 s each on 16 vCPUs (AMD EPYC, Intel Xeon)."]}